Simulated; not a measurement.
{"material": "amorphous SiO₂/largely crystalline HfO₂ with an oxide layer of 75% Mo and 25% Ta", "family": "dipole layers between amorphous silica and largely crystalline hafnia", "design": {"dopant": "Ta", "codopant": "Mo", "share": 75}, "added_cations_1e14_per_cm2": {"Mo": 5.44, "Ta": 1.81}, "method": "Learned potentials made this structure. NEP89 quenched the two films, and PET-MAD relaxed them, and then, with every mass set to 25 u, melted the middle of the stack at 5000 K, held it at 3200 K for 4.5 ps, cooled it to 1400 K in 9 ps and then to 100 K, and relaxed it. r²SCAN at 500 eV (PAW, Γ point, dipole correction) then relaxed it for up to 12 steps, towards 0.12 eV/Å. Atoms tagged 0 stayed where the potentials put them, and those tagged 2 moved as one body. The undoped stacks' and crystalline oxides' values were calculated beforehand in the DFT code, with the same PAW files. A threshold shift is the vacuum step of a blank, which is the same stack with a layer of HfO₂, less this stack's.", "check_against_measurements": "This method missed its check: for six elements, differences between mean shifts were 0.32 V off, where 0.25 was allowed and predicting no change gives 0.44. That supports a large change's direction, and not its size. The other quantities are unchecked. No measured shift was compared for Mo.", "limits": "There is no silicon channel, gate metal or fixed charge, and the layer was put at the interface by hand. The potentials have no explicit long-range electrostatics. PET-MAD's energies favour large dipoles more than r²SCAN's do, so it probably exaggerates differences between layers. The slab's free faces can set its gap. The melt's height is fixed by an assumed volume for each oxide, which the added thickness mostly repeats.", "note": "This is one small glass. Its step scatters from glass to glass by 0.6 to 1.2 V, depending on the layer, so only the mean of many is a prediction. A state's shares are as the DFT code divides it among the atoms, and another division would give other shares.", "zero_of_the_shifts": "The blank only adds HfO₂ to HfO₂, which should shift nothing, yet its vacuum step lies 0.26 ± 0.05 V from that of the stack with no layer, for an unknown cause. So the zero of these shifts is unsure by about that much, and those from the blank were mostly more negative than the measured ones.", "threshold_shift_of_all_cells_V": {"mean": -0.42, "standard_error": 0.08, "cells": 127, "mean_from_the_stack_with_no_layer": -0.156}, "r2SCAN": {"vacuum_step_hafnia_less_silica_eV": 0.924, "slab_gap_eV": 1.968, "highest_filled_state_shares": {"O": 0.95, "Si": 0.0, "Hf": 0.05, "Mo": 0.0, "Ta": 0.0}, "lowest_empty_state_shares": {"O": 0.37, "Si": 0.01, "Hf": 0.01, "Mo": 0.61, "Ta": 0.0}, "threshold_shift_V": -2.786, "largest_force_left_eV_per_angstrom": 0.529, "dopants": {"Mo": {"effective_coordination_number": 4.12, "oxygen_bond_angstrom": 1.804, "share_of_its_oxygens_on_Si": 0.26, "share_of_its_oxygens_on_Hf": 0.3}, "Ta": {"effective_coordination_number": 6.51, "oxygen_bond_angstrom": 2.034, "share_of_its_oxygens_on_Si": 0.0, "share_of_its_oxygens_on_Hf": 0.71}}, "Si_O_Si_bridges": 44, "oxygens_on_one_Si": 7, "O_O_bonds": 0}, "structure_from_the_learned_potentials": {"cell_angstrom": [10.5, 10.5, 30.0], "elements": "O O O O Si O Si O O O O O Si O O Si Si Si O Si Si O O O Si O Si O O Si O O O Si O O O O O Si Si O O Si O O O O O Si Si O O O O O O Si Si O Si O O O Si Si O O Si O O Si O Hf Hf O O O O O O O O O O O O Hf O O Hf Hf O O O Hf Hf O O Hf O Hf Hf O Hf Hf Hf Hf O O Hf O Hf O O O O O O O O O O Hf O O O O Hf Hf Hf Hf O O O O Hf O Hf O O Hf O O O Mo Mo O O O O Ta O Mo O O O O Mo O O Ta Mo O O O Mo O O O O O O O O", "tags": "0100111100100001010001101111000100100000111011001000101111110001101011012121122222111221122212221112111211211122221211112111212221121222222121111111111111111111111111111111111", "positions_angstrom": [[7.958, 3.794, 7.416], [6.232, 8.755, 9.822], [5.118, 6.359, 5.116], [9.864, 5.05, 5.865], [2.851, 9.627, 9.393], [1.016, 2.886, 9.697], [3.533, 4.011, 10.657], [7.15, 10.01, 11.915], [9.252, 0.925, 7.567], [0.346, 1.408, 5.434], [5.022, 4.33, 11.159], [6.62, 9.999, 7.43], [1.799, 3.466, 8.378], [5.679, 4.941, 7.205], [5.818, 0.955, 5.257], [1.061, 8.212, 11.327], [1.825, 1.175, 6.112], [6.13, 8.849, 11.477], [1.164, 7.209, 6.323], [4.845, 2.131, 5.808], [5.746, 4.946, 5.572], [6.603, 3.512, 9.44], [6.788, 2.232, 11.638], [1.703, 10.051, 6.118], [1.828, 1.811, 10.656], [4.745, 9.288, 12.155], [7.806, 6.414, 11.59], [7.485, 4.831, 11.626], [5.318, 7.782, 7.446], [0.31, 5.913, 6.897], [3.46, 8.271, 5.771], [3.207, 2.51, 11.134], [8.858, 8.914, 8.596], [5.643, 9.071, 8.379], [2.54, 8.669, 10.694], [2.117, 8.838, 8.196], [7.311, 4.863, 5.107], [4.976, 3.59, 5.056], [1.847, 2.175, 7.4], [2.095, 8.552, 6.598], [9.443, 7.46, 9.201], [0.168, 9.521, 11.651], [7.863, 0.71, 9.753], [9.296, 1.217, 5.938], [4.899, 5.872, 19.705], [3.226, 4.019, 9.04], [4.357, 10.012, 8.697], [9.771, 6.56, 7.922], [8.282, 6.787, 10.076], [6.4, 3.652, 7.889], [5.002, 7.804, 5.846], [8.697, 2.614, 5.362], [0.284, 7.576, 10.043], [8.28, 0.032, 5.388], [2.175, 0.542, 9.711], [9.127, 1.118, 12.094], [2.657, 5.14, 11.479], [8.388, 10.428, 8.494], [7.718, 0.926, 11.411], [1.108, 7.138, 12.552], [6.719, 10.214, 5.793], [3.318, 1.574, 5.534], [5.481, 2.404, 7.318], [1.087, 1.447, 11.997], [0.006, 0.379, 12.546], [8.514, 4.124, 5.92], [2.653, 9.774, 13.755], [6.064, 8.851, 5.168], [6.497, 3.707, 11.028], [6.536, 7.357, 11.927], [1.253, 4.799, 7.629], [4.0, 8.941, 13.582], [6.312, 2.436, 23.12], [6.066, 7.683, 19.553], [7.776, 2.434, 24.513], [2.154, 9.616, 19.242], [7.662, 0.664, 20.835], [1.058, 5.936, 23.124], [1.059, 9.441, 23.12], [1.061, 2.439, 23.13], [9.034, 9.449, 22.923], [3.822, 7.69, 24.879], [5.036, 9.509, 19.345], [7.623, 4.304, 21.019], [10.181, 4.143, 21.314], [6.629, 4.182, 24.942], [3.786, 9.45, 22.924], [8.771, 9.392, 20.769], [10.088, 9.638, 19.149], [3.821, 4.188, 24.89], [5.198, 7.684, 23.414], [7.781, 5.933, 24.512], [4.942, 2.45, 19.344], [1.384, 7.689, 24.932], [9.037, 2.437, 22.931], [5.192, 0.686, 23.413], [8.739, 5.625, 17.412], [8.948, 0.717, 17.352], [4.954, 0.715, 21.242], [10.443, 0.689, 23.415], [10.194, 2.354, 19.385], [0.987, 0.731, 19.737], [3.571, 9.522, 20.805], [6.634, 7.684, 24.939], [1.044, 7.892, 19.429], [1.028, 4.017, 19.581], [7.781, 9.438, 24.509], [8.782, 2.483, 20.788], [9.979, 7.376, 18.129], [2.386, 0.697, 21.229], [2.531, 5.936, 24.509], [6.308, 9.436, 23.124], [2.529, 2.438, 24.518], [9.068, 4.188, 24.886], [0.156, 0.094, 14.08], [1.377, 0.686, 24.942], [7.378, 2.64, 19.254], [1.566, 5.421, 14.332], [7.628, 7.597, 20.882], [5.099, 3.951, 21.284], [9.068, 0.686, 24.888], [8.197, 3.736, 16.856], [1.274, 5.99, 20.058], [3.201, 6.156, 20.89], [6.626, 0.686, 24.938], [2.316, 7.942, 21.184], [3.819, 0.689, 24.886], [1.38, 4.19, 24.944], [10.446, 7.689, 23.411], [3.567, 2.4, 20.842], [6.164, 0.741, 19.441], [10.445, 4.186, 23.418], [4.878, 7.795, 21.259], [9.036, 5.939, 22.927], [9.073, 7.69, 24.88], [3.788, 5.934, 22.927], [2.53, 9.441, 24.508], [3.786, 2.441, 22.932], [5.193, 4.183, 23.418], [2.539, 4.168, 21.027], [6.31, 5.932, 23.127], [8.886, 5.857, 20.699], [7.672, 1.688, 15.041], [9.971, 4.359, 13.102], [10.159, 0.621, 21.303], [1.458, 9.831, 15.39], [6.226, 8.119, 15.935], [3.656, 6.023, 16.018], [7.407, 9.493, 16.093], [2.999, 7.073, 18.701], [10.268, 9.203, 16.156], [6.068, 4.114, 19.623], [2.393, 4.61, 18.019], [2.971, 5.7, 13.26], [3.794, 7.302, 13.379], [2.184, 2.302, 19.31], [4.973, 9.079, 14.871], [5.256, 4.511, 17.783], [7.77, 1.909, 16.707], [6.253, 1.21, 17.381], [7.536, 9.303, 18.982], [8.954, 9.048, 17.425], [10.244, 5.886, 13.709], [10.137, 7.762, 21.106], [5.437, 7.49, 17.462], [9.618, 5.901, 15.346], [3.788, 5.679, 17.672], [1.898, 0.605, 16.412], [7.923, 7.414, 16.946], [4.068, 4.541, 13.733], [8.951, 6.789, 12.671], [7.358, 5.806, 19.005], [2.224, 8.432, 16.003], [6.579, 6.886, 14.833], [9.745, 4.964, 18.968]]}, "structure_after_r2SCAN": {"cell_angstrom": [10.5, 10.5, 30.0], "elements": "O O O O Si O Si O O O O O Si O O Si Si Si O Si Si O O O Si O Si O O Si O O O Si O O O O O Si Si O O Si O O O O O Si Si O O O O O O Si Si O Si O O O Si Si O O Si O O Si O Hf Hf O O O O O O O O O O O O Hf O O Hf Hf O O O Hf Hf O O Hf O Hf Hf O Hf Hf Hf Hf O O Hf O Hf O O O O O O O O O O Hf O O O O Hf Hf Hf Hf O O O O Hf O Hf O O Hf O O O Mo Mo O O O O Ta O Mo O O O O Mo O O Ta Mo O O O Mo O O O O O O O O", "tags": "0100111100100001010001101111000100100000111011001000101111110001101011012121122222111221122212221112111211211122221211112111212221121222222121111111111111111111111111111111111", "positions_angstrom": [[7.958, 3.794, 7.416], [6.324, 8.788, 9.77], [5.118, 6.359, 5.116], [9.864, 5.05, 5.865], [2.848, 9.627, 9.402], [1.012, 2.872, 9.68], [3.521, 4.056, 10.685], [7.201, 9.998, 11.908], [9.252, 0.925, 7.567], [0.346, 1.408, 5.434], [5.053, 4.355, 11.03], [6.62, 9.999, 7.43], [1.799, 3.466, 8.378], [5.679, 4.941, 7.205], [5.818, 0.955, 5.257], [1.04, 8.238, 11.32], [1.825, 1.175, 6.112], [6.181, 8.858, 11.418], [1.164, 7.209, 6.323], [4.845, 2.131, 5.808], [5.746, 4.946, 5.572], [6.653, 3.457, 9.418], [6.759, 2.22, 11.629], [1.703, 10.051, 6.118], [1.861, 1.82, 10.636], [4.744, 9.316, 11.945], [7.806, 6.395, 11.558], [7.482, 4.816, 11.596], [5.318, 7.782, 7.446], [0.31, 5.913, 6.897], [3.46, 8.271, 5.771], [3.251, 2.506, 11.071], [8.858, 8.914, 8.596], [5.643, 9.071, 8.379], [2.516, 8.66, 10.676], [2.117, 8.838, 8.196], [7.311, 4.863, 5.107], [4.976, 3.59, 5.056], [1.847, 2.175, 7.4], [2.095, 8.552, 6.598], [9.43, 7.45, 9.206], [0.151, 9.569, 11.571], [7.878, 0.729, 9.762], [9.296, 1.217, 5.938], [4.839, 5.672, 19.135], [3.189, 4.061, 9.052], [4.357, 10.012, 8.697], [9.771, 6.56, 7.922], [8.254, 6.749, 10.022], [6.4, 3.652, 7.889], [5.002, 7.804, 5.846], [8.697, 2.614, 5.362], [0.264, 7.568, 10.048], [8.28, 0.032, 5.388], [2.174, 0.547, 9.675], [9.155, 1.172, 12.047], [2.735, 5.115, 11.616], [8.413, 10.434, 8.531], [7.723, 0.941, 11.435], [1.055, 7.202, 12.56], [6.719, 10.214, 5.793], [3.318, 1.574, 5.534], [5.481, 2.404, 7.318], [1.13, 1.464, 11.978], [0.021, 0.414, 12.492], [8.514, 4.124, 5.92], [2.632, 9.688, 13.511], [6.064, 8.851, 5.168], [6.501, 3.691, 11.002], [6.543, 7.361, 11.852], [1.253, 4.799, 7.629], [3.98, 8.843, 13.332], [6.363, 2.237, 22.637], [6.102, 7.478, 19.092], [7.827, 2.234, 24.029], [2.189, 9.376, 18.795], [7.711, 0.455, 20.361], [1.109, 5.737, 22.64], [1.11, 9.241, 22.636], [1.112, 2.24, 22.646], [9.085, 9.25, 22.439], [3.874, 7.491, 24.396], [5.07, 9.292, 18.888], [7.673, 4.097, 20.529], [10.233, 3.946, 20.819], [6.68, 3.982, 24.459], [3.837, 9.251, 22.44], [8.829, 9.2, 20.307], [10.119, 9.438, 18.674], [3.872, 3.989, 24.406], [5.25, 7.485, 22.93], [7.832, 5.734, 24.028], [4.992, 2.277, 18.868], [1.435, 7.49, 24.449], [9.088, 2.238, 22.447], [5.244, 0.487, 22.929], [8.741, 5.393, 16.971], [8.966, 0.476, 16.851], [4.998, 0.527, 20.753], [10.494, 0.49, 22.931], [10.231, 2.138, 18.903], [1.043, 0.522, 19.222], [3.601, 9.308, 20.336], [6.685, 7.485, 24.455], [1.066, 7.669, 18.976], [1.056, 3.797, 19.11], [7.832, 9.239, 24.026], [8.834, 2.274, 20.313], [9.878, 7.14, 17.824], [2.436, 0.498, 20.724], [2.582, 5.737, 24.026], [6.359, 9.236, 22.64], [2.58, 2.238, 24.034], [9.12, 3.989, 24.403], [0.188, 0.11, 14.02], [1.428, 0.487, 24.458], [7.418, 2.418, 18.79], [1.61, 5.095, 14.073], [7.684, 7.401, 20.396], [5.123, 3.835, 20.79], [9.119, 0.486, 24.404], [8.164, 3.508, 16.401], [1.337, 5.765, 19.543], [3.242, 5.911, 20.445], [6.677, 0.487, 24.455], [2.368, 7.705, 20.696], [3.87, 0.49, 24.402], [1.431, 3.991, 24.46], [10.497, 7.49, 22.927], [3.608, 2.199, 20.36], [6.2, 0.536, 18.987], [10.496, 3.986, 22.935], [4.926, 7.546, 20.775], [9.087, 5.74, 22.443], [9.124, 7.491, 24.396], [3.839, 5.735, 22.443], [2.581, 9.242, 24.024], [3.837, 2.242, 22.448], [5.244, 3.983, 22.934], [2.557, 3.946, 20.565], [6.361, 5.733, 22.644], [8.937, 5.67, 20.216], [7.648, 1.489, 14.563], [10.074, 4.352, 12.622], [10.217, 0.415, 20.809], [1.501, 9.66, 15.19], [6.265, 7.914, 15.52], [3.669, 5.848, 15.436], [7.508, 9.254, 15.585], [2.997, 6.878, 18.113], [10.354, 8.85, 15.793], [6.122, 3.906, 19.152], [2.531, 4.39, 17.52], [3.254, 5.524, 13.49], [3.855, 7.217, 13.081], [2.233, 2.106, 18.822], [4.988, 8.97, 14.596], [5.314, 4.347, 17.278], [7.776, 1.687, 16.231], [6.271, 0.991, 16.916], [7.553, 9.114, 18.519], [8.952, 8.83, 16.997], [10.382, 5.78, 13.42], [10.197, 7.551, 20.653], [5.436, 7.274, 17.016], [9.721, 5.664, 15.052], [3.851, 5.511, 17.195], [1.85, 0.355, 16.351], [7.913, 7.184, 16.515], [4.36, 4.265, 13.561], [8.978, 6.775, 12.587], [7.354, 5.59, 18.567], [2.348, 8.246, 15.653], [6.49, 6.66, 14.412], [9.774, 4.71, 18.477]]}, "run_times": ["melt and quench of 2 cells with the learned potential PET-MAD, 64 runs (175 atoms): 2,414 to 6,155 s each on 4 vCPUs (AMD EPYC, Intel Xeon).", "r²SCAN relaxation, 128 runs (175 atoms): 132 to 1,248 s each on 16 vCPUs (AMD EPYC, Intel Xeon).", "HSE06 single point, 4 runs (175 atoms): 655 to 1,782 s each on 16 vCPUs (AMD EPYC, Intel Xeon)."]}